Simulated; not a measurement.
{"formula": "Pt7InBi2P2", "space_group": "I4/mmm", "property": "orbital make-up of the electronic states", "method": {"name": "r²SCAN, with Löwdin's projections of the states", "program": "our DFT code", "known_error": "In our tests on 61 crystals, our DFT code and VASP agreed within 0.05 eV on a centre and 1 point on a share nine times in ten, but another choice of orbitals often changes a share by 10 to 60% of itself, and typically moves a centre by 0.1 eV, or by 0.3 for an early metal's d and 0.7 for a metal's p."}, "notes": ["Our DFT code projects the states on free atoms' orbitals, made orthogonal by Löwdin's method, and our own script averages over energy, so counts and shares are approximate.", "A shell's centre is the mean energy of the middle 80% of its filled states, over all its element's atoms, and its marks are the means around their 10% and 90% points. Its count includes its share of the bonds, so a formally empty shell has one too.", "Energies are from the Fermi level, and states are counted down to −12 eV, or −17 for In 5s, In 5p, Bi 6s, Bi 6p and P 3p. A shell may have gaps between its marks, so its centre is a mean and needn't be a level. Weight in a distant band can pull a mark far out, and the centre too.", "Densities of states are of both spins, and are converged to about 5%, except beside narrow peaks and in dips. Those at the Fermi level are averaged over about 0.1 eV, so beside a steep edge they take in its tail.", "The rest of the states lies in shells that aren't named, such as most elements' outer s, or in no orbital, as between the atoms. Most metals' empty p shells aren't projected on, so their neighbours' counts and shares take in part of that weight.", "These states are calculated without spin–orbit coupling, which would split Bi 6p, In 5p and Pt 5d."], "values": {"filled_shells": {"Pt 5d": {"electrons_per_atom": 8.9, "centre_eV": -3.53, "lower_mark_eV": -6.0, "upper_mark_eV": -1.6}, "In 5s": {"electrons_per_atom": 1.2, "centre_eV": -6.47, "lower_mark_eV": -9.0, "upper_mark_eV": -0.7}, "In 5p": {"electrons_per_atom": 2.1, "centre_eV": -4.65, "lower_mark_eV": -7.7, "upper_mark_eV": -1.2}, "Bi 6s": {"electrons_per_atom": 1.9, "centre_eV": -10.98, "lower_mark_eV": -12.5, "upper_mark_eV": -4.6}, "Bi 6p": {"electrons_per_atom": 3.0, "centre_eV": -3.44, "lower_mark_eV": -6.3, "upper_mark_eV": -0.7}, "P 3p": {"electrons_per_atom": 3.4, "centre_eV": -4.95, "lower_mark_eV": -7.3, "upper_mark_eV": -1.0}}, "states_at_the_fermi_level_per_eV_per_atom": 0.25, "mean_states_per_eV_per_atom_in_ranges_from_the_fermi_level": {"−1.5 to 0 eV": 0.53, "−0.3 to 0 eV": 0.27, "0 to 0.3 eV": 0.23, "0 to 1.5 eV": 0.34}, "shares_at_the_fermi_level_percent": {"Pt 5d": 42, "Bi 6p": 28, "P 3p": 12, "In 5p": 3, "Bi 6s": 3, "In 5s": 2, "the rest": 10}, "states_at_the_fermi_level_per_eV_per_atom_of_its_element": {"Pt 5d": 0.18, "In 5s": 0.07, "In 5p": 0.096, "Bi 6s": 0.044, "Bi 6p": 0.42, "P 3p": 0.18}}, "structure": {"cell": {"a": 3.951, "c": 29.455}, "sites": [["Pt", "2a", 0, 0, 0], ["Pt", "4e", 0, 0, 0.1936], ["Pt", "8g", 0, 0.5, 0.0725], ["In", "2b", 0, 0, 0.5], ["Bi", "4e", 0, 0, 0.2899], ["P", "4e", 0, 0, 0.1158]], "relaxed_in": "r²SCAN", "starting_structure": "a calculated one from the Alexandria database"}, "ground_state": {"method": "r²SCAN", "program": "our DFT code", "energy_above_hull_meV_per_atom": 0, "magnetic_order": "none"}, "notes_on_the_results": {"notes": ["Within 1.5 eV of the Fermi level the density of states, per eV and atom and averaged over about 0.1 eV, is highest (0.85) at the lower end of that range. Within 1.5 eV of the Fermi level it is lowest (0.21) at +0.30 eV."]}, "run_times": {"this_property": ["Our DFT code, r²SCAN single point with density of states (12 atoms, 9×9×9 k-mesh, 17×17×17 k-mesh for the density of states): 44 s on 16 vCPUs (AMD EPYC)."]}}